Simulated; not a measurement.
{"material": "amorphous B₀.₇Dy₀.₃O₁.₅ on Si", "family": "amorphous insulators on silicon, germanium and other cubic channels", "design": {"channel": "Si", "host": "B", "guest": "Dy", "share": 0.3, "nitrogen": 0}, "what": "one periodic stack of amorphous B₀.₇Dy₀.₃O₁.₅ and Si(001), with two interfaces", "formula": "Dy15B35O91Si88", "method": "A stack is periodic, with two abrupt interfaces on Si(001), and has no native oxide, interlayer, hydrogen or fixed charge. The insulator has just enough extra anions to take the electrons of the faces' cut bonds. The insulator was melted and quenched between the faces by the learned potential PET-MAD, with every mass set to 25 u, under restraints that keep the channel whole, its back bonds free of anions, the anions apart and the film unpolarised. Then r²SCAN relaxed it for up to about eight steps at one k-point, with the channel's inner planes held, and lined up the two sides by the potentials at their atoms. The insulator's edges are medians over 6 cells of the glass alone, which PET-MAD quenched and r²SCAN relaxed. They are from PBE0 with 1/ε∞ of exact exchange, in one snapshot of PET-MAD's zero-point and 300 K vibrations. The channel's edges are HSE06's at r²SCAN's lattice, with the valence edge raised as spin–orbit coupling raises r²SCAN's. The code is our DFT code, but for the channel's lattice and spin–orbit shift and the glass's ε∞, which are VASP's.", "check_against_measurements": {"summary": "This method failed its check, against internal photoemission from one group on 12 channels and photoemission from seven groups on silicon. Between channels, a change in the insulator's conduction edge over the channel's valence edge was 0.68 eV off (root mean square), where 0.5 was allowed and predicting no change gives 0.70. A change of insulator was 0.69 eV off for electrons, against 0.64, and 0.87 for holes, against 0.92. Without silica, both were about twice as far off as predicting no change. Against internal photoemission, the conduction edges of insulators other than silica lay 0.5 eV too low on silicon, on average, and 0.5 eV too high on germanium. Barriers for holes were 0.7 eV too high on average, and Al₂O₃'s and HfO₂'s on silicon 0.9 to 2.3 eV too high. Nine of the alloy channels weren't compared, SiGe among them. The channel's gap, which the barrier for electrons subtracts, is unchecked, as are the density, the permittivity and the bonds.", "properties": {}}, "known_limit": "Where our DFT code holds a lanthanide's 4f shell in the core, it uses pslibrary's PAW files with an added f projector. That projector was set by agreement with VASP, so a repeat in VASP isn't wholly independent.", "caveats": ["The potential feels no long-range field, and it sets where the ions near the interface end up, and so the interface's dipole. Melting eight pairs again in r²SCAN moved their mean barriers by up to 0.7 eV, and the standard errors leave that out.", "A stack has a gap if r²SCAN gives it over 0.3 eV at its one k-point. The others are averaged in, and the mean is unsound if they are the majority.", "The learned potential treated Dy as Y. DFT has Dy with its 4f shell in the core, so the edges leave out any 4f levels.", "By our own rule, a cell is partly crystallised if its cations' strongest Bragg peak is over half a perfect crystal's. Glassy ones have 0.15 to 0.4 of it, and some lie between.", "The hybrid's gaps of these glasses can miss those of real films by about 2 eV either way. Silica's is 9.9 eV against a measured 8.9 (Afanas'ev and Stesmans, 2000)."], "this_stack": {"electron_barrier_ev": 2.828, "hole_barrier_ev": 4.133, "r2scan_gap_at_one_k_point_ev": 1.224}, "mean_of_all_stacks": {"electron_barrier_ev": 2.708, "hole_barrier_ev": 4.253, "percent_with_a_gap": 100.0}, "partly_crystallised": false, "strongest_bragg_peak_of_the_cations": 0.172, "mean_atom_of_the_channel_faces": {"bonds_to_insulator_anions": 2.0, "bonds_to_insulator_cations": 0.0, "bonds_along_the_face": 0.0, "share_with_under_four_bonds": 0.0}, "largest_force_left_ev_angstrom": 0.098, "quench_ps": 14.4, "structure_from_learned_potential": {"lattice_angstrom": [[10.88, 0.0, 0.0], [0.0, 10.88, 0.0], [0.0, 0.0, 30.531]], "sites_fractional": [["Si", 0.0214, 0.015, 0.4471], ["Si", 0.2278, 0.2216, 0.4401], ["Si", 0.0444, 0.5448, 0.4471], ["Si", 0.2511, 0.7505, 0.4378], ["Si", 0.4633, 0.9519, 0.4472], ["Si", 0.7491, 0.2447, 0.4434], ["Si", 0.5148, 0.5121, 0.4533], ["Si", 0.7265, 0.7205, 0.4484], ["Si", 0.1228, 0.3779, 0.4027], ["Si", 0.3737, 0.1097, 0.401], ["Si", 0.1214, 0.8775, 0.3984], ["Si", 0.3786, 0.6141, 0.402], ["Si", 0.6186, 0.3729, 0.4034], ["Si", 0.8721, 0.1144, 0.4019], ["Si", 0.6175, 0.8605, 0.4025], ["Si", 0.8793, 0.626, 0.4034], ["Si", 0.9957, 0.2496, 0.358], ["Si", 0.2482, 0.9979, 0.3543], ["Si", 0.9954, 0.7499, 0.3561], ["Si", 0.25, 0.4952, 0.3568], ["Si", 0.4966, 0.246, 0.3581], ["Si", 0.7442, 0.9916, 0.358], ["Si", 0.4971, 0.7427, 0.3559], ["Si", 0.7504, 0.498, 0.3585], ["Si", 0.125, 0.125, 0.3118], ["Si", 0.375, 0.375, 0.3118], ["Si", 0.125, 0.625, 0.3118], ["Si", 0.375, 0.875, 0.3118], ["Si", 0.625, 0.125, 0.3118], ["Si", 0.875, 0.375, 0.3118], ["Si", 0.625, 0.625, 0.3118], ["Si", 0.875, 0.875, 0.3118], ["Si", 0.0, 0.0, 0.2673], ["Si", 0.25, 0.25, 0.2673], ["Si", 0.0, 0.5, 0.2673], ["Si", 0.25, 0.75, 0.2673], ["Si", 0.5, 0.0, 0.2673], ["Si", 0.75, 0.25, 0.2673], ["Si", 0.5, 0.5, 0.2673], ["Si", 0.75, 0.75, 0.2673], ["Si", 0.125, 0.375, 0.2227], ["Si", 0.375, 0.125, 0.2227], ["Si", 0.125, 0.875, 0.2227], ["Si", 0.375, 0.625, 0.2227], ["Si", 0.625, 0.375, 0.2227], ["Si", 0.875, 0.125, 0.2227], ["Si", 0.625, 0.875, 0.2227], ["Si", 0.875, 0.625, 0.2227], ["Si", 0.0, 0.25, 0.1782], ["Si", 0.25, 0.0, 0.1782], ["Si", 0.0, 0.75, 0.1782], ["Si", 0.25, 0.5, 0.1782], ["Si", 0.5, 0.25, 0.1782], ["Si", 0.75, 0.0, 0.1782], ["Si", 0.5, 0.75, 0.1782], ["Si", 0.75, 0.5, 0.1782], ["Si", 0.125, 0.125, 0.1336], ["Si", 0.375, 0.375, 0.1336], ["Si", 0.125, 0.625, 0.1336], ["Si", 0.375, 0.875, 0.1336], ["Si", 0.625, 0.125, 0.1336], ["Si", 0.875, 0.375, 0.1336], ["Si", 0.625, 0.625, 0.1336], ["Si", 0.875, 0.875, 0.1336], ["Si", 0.0035, 0.9923, 0.087], ["Si", 0.2491, 0.2479, 0.0913], ["Si", 0.9964, 0.5032, 0.0904], ["Si", 0.2506, 0.7489, 0.0899], ["Si", 0.4999, 0.0047, 0.0897], ["Si", 0.7455, 0.2478, 0.0868], ["Si", 0.5048, 0.5003, 0.088], ["Si", 0.7542, 0.7459, 0.0867], ["Si", 0.1226, 0.3739, 0.0504], ["Si", 0.3722, 0.1305, 0.0453], ["Si", 0.1267, 0.8584, 0.0409], ["Si", 0.3801, 0.6304, 0.0458], ["Si", 0.6188, 0.3741, 0.0392], ["Si", 0.8721, 0.1149, 0.0442], ["Si", 0.6234, 0.8768, 0.047], ["Si", 0.8837, 0.6201, 0.0396], ["Si", 0.9855, 0.2632, 0.0067], ["Si", 0.2726, 0.9783, 0.0038], ["Si", 0.0445, 0.6977, 0.9911], ["Si", 0.2507, 0.4972, 0.0085], ["Si", 0.4483, 0.2878, 0.9976], ["Si", 0.7391, 0.9967, 0.9985], ["Si", 0.4814, 0.7786, 0.001], ["Si", 0.7801, 0.4671, 0.9976], ["O", 0.7031, 0.1915, 0.7734], ["B", 0.3381, 0.2455, 0.6935], ["O", 0.5045, 0.5854, 0.8188], ["O", 0.3811, 0.8869, 0.9837], ["B", 0.6795, 0.4565, 0.6576], ["O", 0.7847, 0.9224, 0.9567], ["B", 0.7342, 0.3136, 0.7803], ["O", 0.9425, 0.2506, 0.579], ["O", 0.1082, 0.8543, 0.6556], ["B", 0.5956, 0.9925, 0.6687], ["O", 0.884, 0.3606, 0.9881], ["B", 0.673, 0.1418, 0.6128], ["O", 0.4887, 0.1842, 0.7932], ["O", 0.2469, 0.9954, 0.6055], ["O", 0.7761, 0.7709, 0.4936], ["O", 0.938, 0.4684, 0.6465], ["B", 0.3913, 0.4442, 0.5408], ["O", 0.9381, 0.8447, 0.7064], ["O", 0.5998, 0.7771, 0.7255], ["B", 0.1808, 0.5687, 0.8324], ["O", 0.8171, 0.6836, 0.7638], ["B", 0.9757, 0.5694, 0.867], ["Dy", 0.5266, 0.8197, 0.8952], ["O", 0.1504, 0.6233, 0.5832], ["O", 0.4812, 0.4706, 0.5039], ["B", 0.6974, 0.1189, 0.8822], ["B", 0.8826, 0.4114, 0.495], ["B", 0.1991, 0.4914, 0.576], ["O", 0.211, 0.0466, 0.9612], ["Dy", 0.4114, 0.1109, 0.5979], ["O", 0.2723, 0.4857, 0.5373], ["O", 0.6928, 0.4536, 0.8741], ["Dy", 0.7075, 0.6058, 0.8158], ["Dy", 0.2828, 0.7325, 0.7501], ["O", 0.7011, 0.548, 0.6814], ["B", 0.0515, 0.8052, 0.6917], ["O", 0.2627, 0.4641, 0.6164], ["Dy", 0.6283, 0.383, 0.561], ["O", 0.9741, 0.0318, 0.586], ["O", 0.1629, 0.8964, 0.7746], ["O", 0.9922, 0.715, 0.5422], ["B", 0.4032, 0.6086, 0.8444], ["O", 0.813, 0.415, 0.5309], ["O", 0.5081, 0.3276, 0.8614], ["O", 0.8147, 0.7345, 0.6065], ["O", 0.2665, 0.2933, 0.8177], ["B", 0.1108, 0.718, 0.5546], ["O", 0.1566, 0.204, 0.5782], ["O", 0.351, 0.8522, 0.4617], ["Dy", 0.9209, 0.5488, 0.5775], ["Dy", 0.116, 0.0744, 0.6519], ["B", 0.3931, 0.5853, 0.6917], ["O", 0.3882, 0.5571, 0.7351], ["O", 0.7096, 0.2403, 0.8752], ["O", 0.6618, 0.3619, 0.6345], ["O", 0.7367, 0.5008, 0.9477], ["O", 0.3453, 0.3943, 0.9842], ["B", 0.597, 0.1307, 0.7845], ["B", 0.6487, 0.0627, 0.5009], ["O", 0.3031, 0.5291, 0.8349], ["B", 0.5314, 0.8737, 0.7313], ["O", 0.8995, 0.5022, 0.895], ["Dy", 0.9948, 0.764, 0.7792], ["O", 0.1865, 0.8164, 0.5503], ["O", 0.9928, 0.9613, 0.4954], ["O", 0.4554, 0.4875, 0.5819], ["O", 0.7955, 0.1221, 0.6149], ["B", 0.7067, 0.6759, 0.5963], ["O", 0.1286, 0.1204, 0.4618], ["O", 0.5968, 0.0738, 0.9062], ["O", 0.982, 0.9577, 0.851], ["O", 0.5275, 0.9792, 0.7053], ["O", 0.1977, 0.0326, 0.869], ["O", 0.6254, 0.612, 0.4591], ["Dy", 0.2738, 0.7989, 0.6187], ["O", 0.7127, 0.5583, 0.5833], ["O", 0.9916, 0.741, 0.9451], ["O", 0.3158, 0.188, 0.6577], ["O", 0.0293, 0.0356, 0.9187], ["O", 0.3001, 0.2823, 0.4815], ["O", 0.6068, 0.1844, 0.5788], ["O", 0.5405, 0.002, 0.4894], ["B", 0.1732, 0.0135, 0.7592], ["O", 0.6078, 0.0031, 0.7892], ["B", 0.101, 0.0954, 0.9495], ["O", 0.6947, 0.7557, 0.8683], ["O", 0.8607, 0.3349, 0.7849], ["B", 0.3845, 0.4853, 0.6198], ["O", 0.4805, 0.2177, 0.9494], ["O", 0.4456, 0.8748, 0.7672], ["O", 0.5491, 0.7339, 0.958], ["O", 0.1528, 0.0476, 0.7178], ["O", 0.0935, 0.5262, 0.8615], ["O", 0.3915, 0.6978, 0.8736], ["O", 0.3392, 0.1072, 0.5279], ["B", 0.5726, 0.1335, 0.9469], ["Dy", 0.8592, 0.8748, 0.5443], ["B", 0.1818, 0.2277, 0.7953], ["O", 0.8621, 0.3348, 0.4606], ["O", 0.0245, 0.2613, 0.6673], ["B", 0.3476, 0.2285, 0.5181], ["O", 0.9262, 0.1519, 0.8218], ["O", 0.3602, 0.302, 0.7274], ["O", 0.149, 0.6503, 0.4605], ["O", 0.0839, 0.4132, 0.5728], ["Dy", 0.3653, 0.142, 0.8498], ["O", 0.3508, 0.7009, 0.6788], ["O", 0.594, 0.7356, 0.5975], ["B", 0.0677, 0.2875, 0.5764], ["O", 0.6545, 0.4078, 0.7832], ["O", 0.6659, 0.1817, 0.4824], ["O", 0.5978, 0.1043, 0.6486], ["O", 0.7856, 0.0357, 0.8679], ["Dy", 0.4374, 0.3993, 0.7883], ["O", 0.1537, 0.6471, 0.7994], ["O", 0.7297, 0.0147, 0.5279], ["B", 0.78, 0.4845, 0.9063], ["B", 0.9818, 0.3655, 0.6577], ["B", 0.9515, 0.2547, 0.7962], ["B", 0.0848, 0.0083, 0.8787], ["Dy", 0.7713, 0.7321, 0.6962], ["O", 0.0689, 0.2777, 0.7843], ["O", 0.4505, 0.9533, 0.8412], ["O", 0.2146, 0.1068, 0.7882], ["Dy", 0.1536, 0.0231, 0.5408], ["O", 0.4634, 0.9049, 0.6097], ["O", 0.06, 0.2039, 0.9653], ["O", 0.9821, 0.492, 0.4929], ["O", 0.1528, 0.5906, 0.9829], ["O", 0.4381, 0.5052, 0.6598], ["Dy", 0.8616, 0.8262, 0.9016], ["O", 0.6525, 0.8916, 0.6485], ["O", 0.9289, 0.6721, 0.8472], ["O", 0.4077, 0.304, 0.5474], ["B", 0.8957, 0.055, 0.8455], ["B", 0.6254, 0.3403, 0.8705], ["B", 0.4989, 0.9444, 0.801], ["O", 0.1043, 0.7143, 0.717], ["B", 0.5689, 0.844, 0.6173], ["B", 0.9031, 0.1349, 0.5911], ["O", 0.6394, 0.1068, 0.9825]]}, "structure_after_r2scan": {"lattice_angstrom": [[10.88, 0.0, 0.0], [0.0, 10.88, 0.0], [0.0, 0.0, 30.531]], "sites_fractional": [["Si", 0.0259, 0.0267, 0.4456], ["Si", 0.2338, 0.2322, 0.4392], ["Si", 0.0459, 0.5502, 0.446], ["Si", 0.2524, 0.7546, 0.437], ["Si", 0.4632, 0.9541, 0.4468], ["Si", 0.7509, 0.2463, 0.4434], ["Si", 0.5201, 0.5236, 0.4522], ["Si", 0.7313, 0.73, 0.4476], ["Si", 0.1245, 0.3837, 0.4021], ["Si", 0.3766, 0.1144, 0.4016], ["Si", 0.1226, 0.883, 0.3986], ["Si", 0.381, 0.6192, 0.4015], ["Si", 0.6209, 0.3774, 0.4045], ["Si", 0.8743, 0.1202, 0.4009], ["Si", 0.6186, 0.8658, 0.4023], ["Si", 0.8813, 0.6317, 0.4032], ["Si", 0.9987, 0.2529, 0.3572], ["Si", 0.2511, 0.0013, 0.3545], ["Si", 0.9984, 0.7533, 0.3558], ["Si", 0.2529, 0.4988, 0.3562], ["Si", 0.5001, 0.2489, 0.3582], ["Si", 0.7459, 0.9946, 0.3575], ["Si", 0.4998, 0.7461, 0.3554], ["Si", 0.7525, 0.5007, 0.3586], ["Si", 0.125, 0.125, 0.3118], ["Si", 0.375, 0.375, 0.3118], ["Si", 0.125, 0.625, 0.3118], ["Si", 0.375, 0.875, 0.3118], ["Si", 0.625, 0.125, 0.3118], ["Si", 0.875, 0.375, 0.3118], ["Si", 0.625, 0.625, 0.3118], ["Si", 0.875, 0.875, 0.3118], ["Si", 0.0, 0.0, 0.2673], ["Si", 0.25, 0.25, 0.2673], ["Si", 0.0, 0.5, 0.2673], ["Si", 0.25, 0.75, 0.2673], ["Si", 0.5, 0.0, 0.2673], ["Si", 0.75, 0.25, 0.2673], ["Si", 0.5, 0.5, 0.2673], ["Si", 0.75, 0.75, 0.2673], ["Si", 0.125, 0.375, 0.2227], ["Si", 0.375, 0.125, 0.2227], ["Si", 0.125, 0.875, 0.2227], ["Si", 0.375, 0.625, 0.2227], ["Si", 0.625, 0.375, 0.2227], ["Si", 0.875, 0.125, 0.2227], ["Si", 0.625, 0.875, 0.2227], ["Si", 0.875, 0.625, 0.2227], ["Si", 0.0, 0.25, 0.1782], ["Si", 0.25, 0.0, 0.1782], ["Si", 0.0, 0.75, 0.1782], ["Si", 0.25, 0.5, 0.1782], ["Si", 0.5, 0.25, 0.1782], ["Si", 0.75, 0.0, 0.1782], ["Si", 0.5, 0.75, 0.1782], ["Si", 0.75, 0.5, 0.1782], ["Si", 0.125, 0.125, 0.1336], ["Si", 0.375, 0.375, 0.1336], ["Si", 0.125, 0.625, 0.1336], ["Si", 0.375, 0.875, 0.1336], ["Si", 0.625, 0.125, 0.1336], ["Si", 0.875, 0.375, 0.1336], ["Si", 0.625, 0.625, 0.1336], ["Si", 0.875, 0.875, 0.1336], ["Si", 0.0021, 0.994, 0.0874], ["Si", 0.2475, 0.2496, 0.091], ["Si", 0.9967, 0.5018, 0.0902], ["Si", 0.2504, 0.7501, 0.09], ["Si", 0.4991, 0.0058, 0.0895], ["Si", 0.7435, 0.2519, 0.0866], ["Si", 0.504, 0.5033, 0.0874], ["Si", 0.7543, 0.7463, 0.087], ["Si", 0.1205, 0.3731, 0.0487], ["Si", 0.3729, 0.1358, 0.0447], ["Si", 0.1268, 0.8628, 0.0418], ["Si", 0.3789, 0.6334, 0.045], ["Si", 0.621, 0.3829, 0.0369], ["Si", 0.8698, 0.1172, 0.045], ["Si", 0.6223, 0.8752, 0.047], ["Si", 0.8851, 0.6223, 0.04], ["Si", 0.9835, 0.2594, 0.0056], ["Si", 0.2738, 0.9811, 0.0051], ["Si", 0.0414, 0.7069, 0.9926], ["Si", 0.2449, 0.504, 0.0085], ["Si", 0.4453, 0.2996, 0.9984], ["Si", 0.7302, 0.0052, 0.0003], ["Si", 0.4819, 0.7802, 0.9997], ["Si", 0.7904, 0.4731, 0.9948], ["O", 0.7024, 0.2464, 0.7681], ["B", 0.3499, 0.2882, 0.6887], ["O", 0.5084, 0.6329, 0.8163], ["O", 0.3835, 0.8924, 0.9851], ["B", 0.6753, 0.4917, 0.6586], ["O", 0.769, 0.9411, 0.9551], ["B", 0.7363, 0.3681, 0.7739], ["O", 0.9463, 0.2811, 0.576], ["O", 0.1113, 0.8935, 0.6536], ["B", 0.6076, 0.0187, 0.6708], ["O", 0.8844, 0.3577, 0.9853], ["B", 0.6815, 0.1679, 0.6124], ["O", 0.4891, 0.2411, 0.7899], ["O", 0.2527, 0.0273, 0.6039], ["O", 0.7813, 0.7848, 0.4925], ["O", 0.9364, 0.5041, 0.644], ["B", 0.3928, 0.4671, 0.54], ["O", 0.945, 0.8802, 0.7062], ["O", 0.6274, 0.8226, 0.739], ["B", 0.1906, 0.6193, 0.8334], ["O", 0.8401, 0.7134, 0.766], ["B", 0.983, 0.6325, 0.8622], ["Dy", 0.548, 0.8683, 0.8998], ["O", 0.1627, 0.6548, 0.5819], ["O", 0.4831, 0.4899, 0.5037], ["B", 0.701, 0.1645, 0.8835], ["B", 0.8794, 0.421, 0.4945], ["B", 0.2025, 0.5209, 0.5759], ["O", 0.2093, 0.04, 0.9611], ["Dy", 0.4203, 0.1363, 0.5963], ["O", 0.2735, 0.508, 0.5369], ["O", 0.6741, 0.4986, 0.8764], ["Dy", 0.7112, 0.6537, 0.8166], ["Dy", 0.2992, 0.7854, 0.7512], ["O", 0.6997, 0.5843, 0.6819], ["B", 0.0605, 0.8471, 0.6911], ["O", 0.2654, 0.4952, 0.6169], ["Dy", 0.6269, 0.4115, 0.562], ["O", 0.9801, 0.0625, 0.5837], ["O", 0.1798, 0.9464, 0.7759], ["O", 0.9999, 0.733, 0.5388], ["B", 0.4133, 0.6661, 0.8434], ["O", 0.8036, 0.4414, 0.5283], ["O", 0.4957, 0.3728, 0.8607], ["O", 0.8204, 0.761, 0.602], ["O", 0.2644, 0.3547, 0.8089], ["B", 0.1159, 0.7447, 0.5531], ["O", 0.1604, 0.2343, 0.5763], ["O", 0.3511, 0.8551, 0.4617], ["Dy", 0.9184, 0.5731, 0.5721], ["Dy", 0.1241, 0.1123, 0.6488], ["B", 0.3986, 0.6351, 0.6903], ["O", 0.3946, 0.6044, 0.7335], ["O", 0.696, 0.2867, 0.8776], ["O", 0.6533, 0.3954, 0.637], ["O", 0.777, 0.5266, 0.9443], ["O", 0.3405, 0.4026, 0.9838], ["B", 0.5986, 0.1881, 0.7833], ["B", 0.644, 0.0633, 0.5014], ["O", 0.3113, 0.5841, 0.841], ["B", 0.5547, 0.9186, 0.7398], ["O", 0.8748, 0.5666, 0.8737], ["Dy", 0.0102, 0.8146, 0.7792], ["O", 0.1848, 0.8491, 0.55], ["O", 0.9942, 0.9809, 0.4949], ["O", 0.4558, 0.5157, 0.581], ["O", 0.8045, 0.1534, 0.6145], ["B", 0.7103, 0.7026, 0.5959], ["O", 0.1344, 0.1312, 0.4615], ["O", 0.6138, 0.1029, 0.9086], ["O", 0.9911, 0.0392, 0.8401], ["O", 0.5505, 0.0153, 0.7101], ["O", 0.1824, 0.1337, 0.8705], ["O", 0.6324, 0.6204, 0.4596], ["Dy", 0.2769, 0.8336, 0.6171], ["O", 0.7139, 0.5828, 0.585], ["O", 0.9849, 0.7575, 0.9475], ["O", 0.3264, 0.2219, 0.6551], ["O", 0.039, 0.0246, 0.9136], ["O", 0.3019, 0.3, 0.4807], ["O", 0.6147, 0.2143, 0.5794], ["O", 0.5379, 0.9986, 0.4904], ["B", 0.1866, 0.0604, 0.7575], ["O", 0.6131, 0.064, 0.7943], ["B", 0.1015, 0.087, 0.9478], ["O", 0.7084, 0.8022, 0.8679], ["O", 0.8635, 0.3887, 0.7715], ["B", 0.3863, 0.5223, 0.619], ["O", 0.4841, 0.2383, 0.9492], ["O", 0.4612, 0.9248, 0.773], ["O", 0.5463, 0.7446, 0.9545], ["O", 0.1646, 0.085, 0.7153], ["O", 0.0939, 0.5735, 0.8586], ["O", 0.41, 0.7675, 0.8672], ["O", 0.3457, 0.1291, 0.5276], ["B", 0.5753, 0.1531, 0.9489], ["Dy", 0.8635, 0.8939, 0.542], ["B", 0.1837, 0.2791, 0.7888], ["O", 0.8634, 0.3308, 0.4644], ["O", 0.0313, 0.2997, 0.6636], ["B", 0.3519, 0.2503, 0.5175], ["O", 0.9065, 0.2382, 0.8239], ["O", 0.3736, 0.3536, 0.7207], ["O", 0.1507, 0.6549, 0.46], ["O", 0.0867, 0.4443, 0.5736], ["Dy", 0.361, 0.2082, 0.8479], ["O", 0.3619, 0.7534, 0.6795], ["O", 0.5979, 0.762, 0.5987], ["B", 0.0717, 0.3182, 0.5747], ["O", 0.6578, 0.4609, 0.7819], ["O", 0.6644, 0.1752, 0.4792], ["O", 0.6088, 0.1264, 0.6481], ["O", 0.7989, 0.0941, 0.8687], ["Dy", 0.4412, 0.4519, 0.7842], ["O", 0.17, 0.6954, 0.799], ["O", 0.7193, 0.024, 0.5325], ["B", 0.7797, 0.5271, 0.9004], ["B", 0.9847, 0.403, 0.655], ["B", 0.9487, 0.3125, 0.7898], ["B", 0.0828, 0.0681, 0.873], ["Dy", 0.7813, 0.7613, 0.7006], ["O", 0.067, 0.3151, 0.7767], ["O", 0.4495, 0.0213, 0.8447], ["O", 0.2254, 0.1594, 0.7843], ["Dy", 0.155, 0.0514, 0.5383], ["O", 0.4698, 0.9338, 0.611], ["O", 0.0475, 0.1895, 0.9635], ["O", 0.9811, 0.499, 0.4921], ["O", 0.1481, 0.5983, 0.9824], ["O", 0.4405, 0.5572, 0.6574], ["Dy", 0.8815, 0.8721, 0.9032], ["O", 0.6551, 0.9114, 0.6521], ["O", 0.9656, 0.7507, 0.8496], ["O", 0.4096, 0.3269, 0.5474], ["B", 0.898, 0.128, 0.8423], ["B", 0.6123, 0.385, 0.8719], ["B", 0.5037, 0.0045, 0.8061], ["O", 0.1215, 0.7653, 0.7179], ["B", 0.5734, 0.8696, 0.619], ["B", 0.9089, 0.1646, 0.589], ["O", 0.626, 0.1139, 0.9865]]}, "definitions": "The barrier for holes is the channel's valence edge less the insulator's, and that for electrons is the insulator's conduction edge less the channel's. By our own rule, the glass's valence edge passes over one filled level for every 20 anions, which in oxides usually puts it 0.2 to 0.7 eV under the highest, and with nitrogen can put it further. Its conduction edge passes over up to as many empty levels that are spread over fewer than ten atoms.", "run_times": ["r²SCAN and HSE06 on the channel's crystal in our DFT code (8 atoms): 26 s on 16 vCPUs (Intel Xeon).", "melt, quench and vibrations of the glass with PET-MAD, 6 runs (125 atoms): 1,876 to 4,051 s each on 4 vCPUs (AMD EPYC, Intel Xeon).", "r²SCAN relaxation of the glass in our DFT code, 6 runs (125 atoms): 214 to 1,326 s each on 16 vCPUs (AMD EPYC, Intel Xeon).", "levels of the glass in our DFT code, once with HSE06 and twice with dielectric-dependent PBE0, 6 runs (125 atoms): 291 to 507 s each on 16 vCPUs (AMD EPYC, Intel Xeon).", "melt and quench of the insulator on the channel with PET-MAD, 10 runs (229 atoms): 967 to 2,724 s each on 16 vCPUs (AMD EPYC, Intel Xeon).", "r²SCAN relaxation of the stack in our DFT code, 10 runs (229 atoms): 106 to 432 s each on 16 vCPUs (AMD EPYC, Intel Xeon)."]}